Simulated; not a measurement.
{"formula": "BaAg2TiSe3S", "space_group": "P1", "property": "large polarons", "method": {"name": "r²SCAN+rVV10, by Fröhlich's model and Feynman's solution of it, from the band masses, the Born charges and the vibrations at Γ, with the response to a field in r²SCAN", "program": "dft", "known_error": "In our tests on six simple semiconductors and halides, the electrons' coupling lay within 20% of the value that follows from measurements in five (listed by Devreese, arXiv:cond-mat/0004497) and was half of it in CuCl (whose measured phonon we took from memory), and holes, edges of d or f bands and compounds of Pb, Bi or Po weren't tested."}, "notes": ["Spin–orbit coupling is left out. Where an edge is made of the levels of Se, other than s levels, it can change that carrier's mass severalfold, and the other values change with the mass.", "Masses are in electron masses, at the polar phonons' energy from each band edge, and α is the Fröhlich coupling. The model leaves out short-range forces, which can trap a carrier whatever its α.", "Here k is in the reciprocal vectors of the cell that is given.", "The remaining notes are on the crystal's structure and ground state.", "r²SCAN+rVV10 puts Cu's and Ag's filled d levels too high, so such a compound's gap is typically 0.6 to 1.1 eV too narrow, and can close."], "caution": "Some of these results are doubtful; see the notes after them.", "values": {"electron_frohlich_coupling": null, "electron_polaron_binding_meV": null, "electron_polaron_mass_m_e": null, "hole_frohlich_coupling": null, "hole_polaron_binding_meV": null, "hole_polaron_mass_m_e": null, "mean_longitudinal_polar_phonon_meV": null}, "structure": {"cell": {"a": 6.347, "b": 6.48, "c": 6.613, "alpha": 100.71, "beta": 117.88, "gamma": 108.89}, "sites": [["Ag", "1a", 0, 0, 0], ["Ag", "1a", -0.0016, 0.2617, 0.3967], ["Ba", "1a", 0.4506, 0.6721, 0.1869], ["Ti", "1a", 0.5043, 0.1994, 0.7083], ["Se", "1a", 0.0937, 0.8531, 0.358], ["Se", "1a", 0.5107, 0.1739, 0.0706], ["Se", "1a", 0.5063, 0.5663, 0.6892], ["S", "1a", 0.8647, 0.2025, 0.7171]], "relaxed_in": "r²SCAN+rVV10", "starting_structure": "a calculated one from the Open Quantum Materials Database"}, "ground_state": {"method": "r²SCAN+rVV10", "program": "dft", "energy_above_hull_meV_per_atom": 47, "magnetic_order": "none"}, "notes_on_the_results": {"notes": ["A polar vibration is so soft that the coupling depends on small errors in the forces. The lowest polar one lies at 31 cm⁻¹, and its kinetic energy is 64% Ag and 21% Se. Adding (2.5 meV)² to the square of each vibration's energy changes the coupling by more than our limit of 8%.", "ε∞ is 7.77 and ε₀ is 14.3, and 1/ε∞ − 1/ε₀, as a mean over directions, is 0.0587. The longitudinal polar modes that screen most lie between 4 and 52 meV. One mean stands for them only roughly. Of all this, only ε∞ counts as a value.", "Electrons, at a point near k = (−0.37, 0.5, 0.47): the conductivity mass is 1.1, and α uses ⟨√m⟩² = 1.3. Summed over the polar modes, α is 2.01, and with a mean phonon of 17 meV the length √(ħ/2mω) is 13.5 Å. The polaron is bound by 34.5 meV, and its mass is 1.8. With the band's anisotropy, the coupling is taken to add to the polaron's mass as α = 2.32 would in a round band. By direction and band, the masses run from about 0.60 to 2.2 or more, so one mass stands for them only roughly. None of these numbers for the electrons counts as a value, since they rest on that soft vibration.", "Holes, at the zone-boundary point k = (−0.5, 0.5, 0.5): the conductivity mass is 0.44, and α uses ⟨√m⟩² = 0.46. Summed over the polar modes, α is 1.20, and with a mean phonon of 17 meV the length √(ħ/2mω) is 22.3 Å. The polaron is bound by 20.5 meV, and its mass is 0.55. None of these numbers for the holes counts as a value, since they rest on that soft vibration.", "With so narrow a calculated gap, ε∞ and a light band's mass can be far off, and the polarons' values with them.", "The remaining notes are on the crystal's structure and ground state.", "The crystal's relaxation moved far from the starting structure."]}, "run_times": {"this_property": ["r²SCAN+rVV10 finite-difference Γ-point phonons with their ground state (8 atoms, 6×6×6 k-mesh): 5.0 min on 16 vCPUs (AMD EPYC).", "r²SCAN DFPT permittivity and Born charges with their ground state (8 atoms, 6×6×6 k-mesh, further k-points of its own for the field's response): 2.6 min on 16 vCPUs (Intel Xeon).", "r²SCAN+rVV10 single point with band energies, 3 runs (8 atoms, 5×5×5 k-mesh): from 14 s (bands at 1 k-point) to 47 s (bands at 393 k-points) on 16 vCPUs (Intel Xeon), summing to 88 s.", "Together these used 2.4 vCPU-hours."]}}